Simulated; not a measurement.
{"formula": "C13H14BrNO3", "space_group": "C2", "property": "orbital make-up of the electronic states", "method": {"name": "r²SCAN+rVV10, with Löwdin's projections of the states", "program": "our DFT code", "known_error": "In our tests on 61 crystals, our DFT code and VASP agreed within 0.05 eV on a centre and 1 point on a share nine times in ten, but another choice of orbitals often changes a share by 10 to 60% of itself, and typically moves a centre by 0.1 eV, or by 0.3 for an early metal's d and 0.7 for a metal's p."}, "notes": ["Our DFT code projects the states on free atoms' orbitals, made orthogonal by Löwdin's method, and our own script averages over energy, so counts and shares are approximate.", "A shell's centre is the mean energy of the middle 80% of its filled states, over all its element's atoms, and its marks are the means around their 10% and 90% points. Its count includes its share of the bonds, so a formally empty shell has one too.", "Energies are from the valence-band top, and states are counted down to −12 eV. A shell may have gaps between its marks, so its centre is a mean and needn't be a level. Weight in a distant band can pull a mark far out, and the centre too.", "The shares of the highest filled and the lowest empty state are means over any states that are degenerate with them. Those within 0.3 eV can differ, since a flatter band nearby can outweigh that state.", "The rest of the states lies in shells that aren't named, such as most elements' outer s, or in no orbital, as between the atoms.", "These states are calculated without spin–orbit coupling, which would split Br 4p.", "The remaining notes are on the crystal's structure and ground state.", "In a crystal of molecules, the gap in r²SCAN+rVV10 was typically 35 to 45% narrower than by G₀W₀ in our tests."], "caution": "Some of these results are doubtful; see the notes after them.", "structure": {"cell": {"a": 20.498, "b": 5.743, "c": 11.565, "beta": 115.88}, "sites": [["C", "4c", 0.0344, 0, 0.3093], ["C", "4c", 0.0374, 0.1687, 0.2254], ["C", "4c", 0.0705, 0.7897, 0.322], ["C", "4c", 0.0777, 0.1281, 0.1568], ["C", "4c", 0.1103, 0.7485, 0.2527], ["C", "4c", 0.1095, 0.7742, 0.9579], ["C", "4c", 0.1149, 0.9185, 0.1706], ["C", "4c", 0.1566, 0.881, 0.092], ["C", "4c", 0.1855, 0.4782, 0.7247], ["C", "4c", 0.205, 0.5294, 0.062], ["C", "4c", 0.2137, 0.5952, 0.6384], ["C", "4c", 0.2158, 0.3953, 0.5535], ["C", "4c", 0.2168, 0.2328, 0.7416], ["H", "4c", 0.0036, 0.0317, 0.3637], ["H", "4c", 0.0085, 0.3316, 0.2138], ["H", "4c", 0.0531, 0.7518, 0.9395], ["H", "4c", 0.0677, 0.6575, 0.3866], ["H", "4c", 0.0806, 0.2603, 0.0919], ["H", "4c", 0.1127, 0.8756, 0.8809], ["H", "4c", 0.1397, 0.5864, 0.265], ["H", "4c", 0.1652, 0.3801, 0.4655], ["H", "4c", 0.1785, 0.0474, 0.079], ["H", "4c", 0.1809, 0.7426, 0.5853], ["H", "4c", 0.1816, 0.1009, 0.7524], ["H", "4c", 0.1963, 0.5674, 0.8136], ["H", "4c", 0.2316, 0.1604, 0.3022], ["H", "4c", 0.239, 0.9088, 0.4718], ["O", "4c", 0.14, 0.5477, 0.9588], ["O", "4c", 0.2245, 0.1861, 0.6279], ["O", "4c", 0.2456, 0.3672, 0.0744], ["N", "4c", 0.2149, 0.7093, 0.1442], ["Br", "4c", 0.0786, 0.4578, 0.6339]], "relaxed_in": "r²SCAN+rVV10", "starting_structure": "a measured one from the Crystallography Open Database"}, "values": {"filled_shells": {"C 2p": {"electrons_per_atom": 2.7, "centre_eV": -4.61, "lower_mark_eV": -8.9, "upper_mark_eV": -1.0}, "H 1s": {"electrons_per_atom": 0.7, "centre_eV": -5.09, "lower_mark_eV": -9.3, "upper_mark_eV": -1.8}, "O 2p": {"electrons_per_atom": 4.5, "centre_eV": -3.41, "lower_mark_eV": -7.9, "upper_mark_eV": -0.6}, "N 2p": {"electrons_per_atom": 3.5, "centre_eV": -4.78, "lower_mark_eV": -10.3, "upper_mark_eV": -0.2}, "Br 4p": {"electrons_per_atom": 5.1, "centre_eV": -1.43, "lower_mark_eV": -4.4, "upper_mark_eV": -0.6}}, "shares_within_0.3_eV_of_the_valence_band_top_percent": {"C 2p": 46, "O 2p": 26, "N 2p": 15, "H 1s": 6, "Br 4p": 5, "the rest": 2}, "shares_within_0.3_eV_of_the_conduction_band_bottom_percent": {"C 2p": 64, "Br 4p": 14, "H 1s": 6, "O 2p": 1, "the rest": 16}, "shares_of_the_highest_filled_state_percent": {"O 2p": 37, "N 2p": 36, "C 2p": 13, "H 1s": 7, "Br 4p": 5, "the rest": 2}, "shares_of_the_lowest_empty_state_percent": {"C 2p": 64, "Br 4p": 12, "H 1s": 8, "O 2p": 1, "the rest": 15}}, "ground_state": {"method": "r²SCAN+rVV10", "program": "our DFT code", "energy_above_hull_meV_per_atom": 235, "magnetic_order": "none"}, "notes_on_the_results": {"notes": ["What a shell has below the lowest energy that is counted, as in the 2s bands of N, O and F, is left out, so its count can be short. That limit may run through a band here, so the marks and centres of N 2p may depend on it.", "The remaining notes are on the crystal's structure and ground state.", "Its volume ends 5% smaller than in the measured structure from which it began. The calculation leaves out thermal and zero-point expansion."]}, "run_times": {"this_property": ["Our DFT code, r²SCAN+rVV10 single point with density of states (64 atoms, 75 k-points, 600-point k-mesh for the density of states): 8.5 min on 16 vCPUs (Intel Xeon)."]}}